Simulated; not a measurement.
{"formula": "Cs6MoP4", "space_group": "P6_3mc", "property": "electric field gradients and quadrupole couplings", "method": {"name": "r²SCAN+rVV10", "program": "dft", "known_error": "In our tests on 74 crystals, 83 quadrupole couplings of various elements lay typically 10% from the measured ones, and within 25% four times in five, though small ones can be far off."}, "notes": ["The gradients are for atoms at rest. Vzz is the tensor's principal value of largest size. A coupling is the size of eQVzz/h, for the isotope's tabulated quadrupole moment Q (Stone, IAEA, INDC(NDS)-0833, 2021). A site's number counts its element's sites in the structure's order."], "caution": "The crystal's structure or ground state is in some doubt; see the notes after the results.", "structure": {"cell": {"a": 10.652, "c": 8.662}, "sites": [["Cs", "6c", 0.1455, 0.8545, 0], ["Cs", "6c", 0.4626, 0.5374, 0.3096], ["Mo", "2b", "1/3", "2/3", 0.7095], ["P", "2b", "1/3", "2/3", 0.9752], ["P", "6c", 0.214, 0.786, 0.6258]], "relaxed_in": "r²SCAN+rVV10", "starting_structure": "a calculated one from the Alexandria database"}, "values": {"sites": {"Cs1": {"Vzz_1e21_V_per_m2": 7.68, "asymmetry": 0.27, "Vzz_axis": "at 43° to its shortest bond (to P)", "isotope": "133Cs", "quadrupole_coupling_size_MHz": 0.637, "highest_NQR_line_MHz": 0.135}, "Cs2": {"Vzz_1e21_V_per_m2": -14.1, "asymmetry": 0.17, "Vzz_axis": "at 36° to its shortest bond (to P)", "isotope": "133Cs", "quadrupole_coupling_size_MHz": 1.17, "highest_NQR_line_MHz": 0.249}, "Mo": {"Vzz_1e21_V_per_m2": 1.2, "asymmetry": 0.0, "isotope": "95Mo", "quadrupole_coupling_size_MHz": 0.638, "highest_NQR_line_MHz": 0.192}, "P1": {"Vzz_1e21_V_per_m2": -2.14, "asymmetry": 0.0}, "P2": {"Vzz_1e21_V_per_m2": -1.35, "asymmetry": 0.75}}}, "ground_state": {"method": "r²SCAN+rVV10", "program": "dft", "energy_above_hull_meV_per_atom": 0, "magnetic_order": "none"}, "notes_on_the_results": {"notes": ["The remaining notes are on the crystal's structure and ground state.", "At its size, the gap in r²SCAN+rVV10 is typically 20 to 40% too narrow, by our tests, and can be under half the real one."]}, "run_times": {"this_property": ["r²SCAN+rVV10 single point with electric field gradients (22 atoms, 80 k-points): 31 s on 16 vCPUs (Intel Xeon)."]}}